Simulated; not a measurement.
{"reaction": "Pt(PF3)3 → Pt(PF3)2 + PF3", "what": "Loss of PF3 from tris(trifluorophosphine)platinum as a neutral molecule, in the gas", "ligands": {"PF3": "trifluorophosphine"}, "about": "Each species is calculated as one uncharged molecule in vacuum, in its lowest form found, whatever its form in a real solid, liquid or vapour. Molecules are chosen to fill series, and some have never been made.", "series": ["Loss of PF3 from M(PF3)3 as a neutral molecule, in the gas", "Loss of L from PtL3 as a neutral molecule, in the gas", "Loss of PF3 from Pt(PF3)ₙ as a neutral molecule, in the gas"], "method": {"program": "The DFT code, in Gaussian basis sets, with all electrons and scalar relativity (X2C).", "structures": "Shapes, conformers and spins were searched with the learned potential OrbMol-v2. The lowest few of each spin were then relaxed in PBE0-D3(BJ), which also gave the harmonic vibrations. That used x2c-TZVPPall on C and H, and the energies' basis on other atoms.", "energies": "Single points on those structures, each with a search for lower electronic states, in x2c-TZVPPall (quadruple zeta from K on) with added diffuse functions, and with no counterpoise correction. Open shells are unrestricted, and so is a singlet where that lowers it. Each species has the spin that is lowest in ωB97M-V, which is the main method. ωB97M(2) is a double hybrid.", "CCSD(T)": "On restricted Hartree–Fock orbitals, in x2c-TZVPPall, plus MP2's change on going to x2c-QZVPPall with added diffuse functions. Hf to Hg instead have cc-pwCVTZ-PP and cc-pwCVQZ-PP, with core potentials. The valence is correlated, with any shells just under it, and the rest is frozen. It isn't extrapolated to a complete basis.", "thermal_terms": "An ideal gas at 1 bar, of rigid rotors with PBE0-D3(BJ)'s unscaled harmonic vibrations. The entropy of modes under about 100 cm⁻¹ is damped by Grimme's formula. Only one conformer counts, so entropies and free energies of floppy molecules are rough. All the methods share these terms, and the spin–orbit shift.", "charges_and_bond_orders": "Intrinsic charges and spin populations come from the DFT code's own form of intrinsic atomic orbitals, and bond orders are Wiberg–Mayer indices in similar orbitals.", "spin_orbit_coupling": "Its shift is that of self-consistent two-component PBE0, in a triple-zeta basis with spin–orbit core potentials on heavy atoms. A light degenerate radical has its first-order lowering instead, and a free F, Cl or Br atom has its hydride's shift plus that lowering (an atom's from the DFT code's built-in PBE atom)."}, "check_against_measurements": "This reaction counts as unchecked, as the check had too few cases like it. On 25 measured binding enthalpies of neutral ligands (mostly CO on transition metals, and amines and ethers on group 13), ωB97M-V is off by a mean of 13 kJ/mol (12%), and misses the marks that were set beforehand.", "check_of_the_search": "Of 139 random reactions that were searched again, with 2.5 times the effort and other random starts, 0 of 263 species and 2 of 32 saddles came out over 4 kJ/mol lower. The largest fall in a barrier was 41 kJ/mol (13%). The reaction enthalpies moved by a mean of 0.1 kJ/mol (0.04%). That leaves out 1 whose repeat hadn't ended.", "products_less_reactants": {"enthalpy_at_298_K_kJ_per_mol": {"ωB97M-V": 128.5, "PBE0-D3(BJ)": 136.6, "r²SCAN-D4": 140.7, "ωB97M(2)": 131.9, "CCSD(T)": 117.1}, "agreement": "The 5 values agree on its sign. They span 24 kJ/mol, or 18% of ωB97M-V's.", "its_parts_kJ_per_mol": {"ωB97M-V electronic energy": 130.5, "spin–orbit shift": 3.9, "PBE0-D3(BJ) zero-point energy": -4.4, "heating to 298 K": -1.4}, "PBE0-D3(BJ)_entropy_at_298_K_J_per_mol_K": 172, "ωB97M-V_Gibbs_energy_at_1_bar_kJ_per_mol": {"298 K": 77, "500 K": 40, "700 K": 3}, "D3(BJ)_dispersion's_part_of_PBE0's_value_kJ_per_mol": 14.9}, "the_broken_bond_in_PBE0-D3(BJ)": {"ligand": "PF3", "distances_Å": {"Pt–P": 2.209}, "bond_order": 0.63, "relaxed_force_constant_N_per_m": 213, "ligand's_intrinsic_charge_e": 0.01, "ligand's_Bader_charge_e": 0.11, "electronic_energy_to_part_the_unrelaxed_fragments_kJ_per_mol": 189, "their_relaxation_afterwards_kJ_per_mol": {"the rest": -50, "the ligand": -1}}, "ceilings_on_the_rate": {"method": "A rough ceiling, as no path was searched: the equilibrium constant, times the rate at which the two products would rejoin if every collision of hard spheres 5 Å across did so, and at most kT/h. A barrier to rejoining, a change of spin or the need to line up makes the real rate lower, perhaps by powers of ten. It's the forward rate alone, in the high-pressure limit, so a small molecule at a reactor's pressure can be far slower, and a surface far faster. The rates aren't checked against measurements, and an error of 10 kJ/mol changes one 8-fold at 300 °C. The methods share their entropies, whose error can be tenfold too, and isn't in the spread.", "200 °C": {"log10_of_the_rate_per_s": {"ωB97M-V": 4.7, "PBE0-D3(BJ)": 3.8, "r²SCAN-D4": 3.4, "ωB97M(2)": 4.4, "CCSD(T)": 6.0}, "spread_across_methods_in_powers_of_ten": 2.6, "in_ωB97M-V": {"set_by": "the products' parting", "ΔH_kJ_per_mol": 126, "log10_of_the_prefactor_of_exp(−ΔH/RT)_per_s": 18.6}}, "300 °C": {"log10_of_the_rate_per_s": {"ωB97M-V": 7.2, "PBE0-D3(BJ)": 6.5, "r²SCAN-D4": 6.1, "ωB97M(2)": 6.9, "CCSD(T)": 8.3}, "spread_across_methods_in_powers_of_ten": 2.1, "in_ωB97M-V": {"set_by": "the products' parting", "ΔH_kJ_per_mol": 124, "log10_of_the_prefactor_of_exp(−ΔH/RT)_per_s": 18.6}}, "400 °C": {"log10_of_the_rate_per_s": {"ωB97M-V": 9.0, "PBE0-D3(BJ)": 8.4, "r²SCAN-D4": 8.0, "ωB97M(2)": 8.7, "CCSD(T)": 9.9}, "spread_across_methods_in_powers_of_ten": 1.8, "in_ωB97M-V": {"set_by": "the products' parting", "ΔH_kJ_per_mol": 123, "log10_of_the_prefactor_of_exp(−ΔH/RT)_per_s": 18.5}}}, "species": [{"species": "Pt(PF3)3", "name": "tris(trifluorophosphine)platinum", "formula": "F9P3Pt", "spin": "singlet", "starts_relaxed": {"by the learned potential": 16, "by DFT, until clearly higher": 3}, "in_PBE0-D3(BJ)": {"bonds_to_the_centre": [{"ligand": "PF3", "count": 3, "distances_Å": {"Pt–P": 2.208}, "bond_order": 0.63, "relaxed_force_constant_N_per_m": 213, "ligand's_intrinsic_charge_e": 0.01}], "angles_degrees": {"P–Pt–P": [120]}, "centre's_charge_e": {"intrinsic": -0.03, "Bader": -0.33}, "dipole_moment_D": 0.0, "highest_filled_level_eV": -7.93, "orbital_gap_eV": 5.1, "zero_point_energy_kJ_per_mol": 82.2, "entropy_at_298_K_J_per_mol_K": 552, "strongest_harmonic_infrared_bands_[cm⁻¹,km/mol]": [[370, 42], [504, 400], [866, 1171], [894, 808], [907, 431]], "atoms_Å": "Pt 0.000 0.000 0.000; F -1.092 2.172 -2.241; P -0.633 0.700 -1.996; F -1.841 0.005 -2.691; F 0.411 0.607 -3.147; F -0.311 -2.795 1.659; P 0.285 -2.159 0.368; F -0.240 -3.235 -0.633; F 1.750 -2.669 0.487; F -0.674 2.624 1.828; P 0.334 1.452 1.630; F 1.660 2.265 1.588; F 0.397 1.003 3.123"}}, {"species": "Pt(PF3)2", "name": "bis(trifluorophosphine)platinum", "formula": "F6P2Pt", "spin": "singlet", "starts_relaxed": {"by the learned potential": 16, "by DFT, until clearly higher": 1}, "in_PBE0-D3(BJ)": {"bonds_to_the_centre": [{"ligand": "PF3", "count": 2, "distances_Å": {"Pt–P": 2.175}, "bond_order": 0.76, "relaxed_force_constant_N_per_m": 227, "ligand's_intrinsic_charge_e": 0.16}], "angles_degrees": {"P–Pt–P": [153]}, "centre's_charge_e": {"intrinsic": -0.32, "Bader": -0.29}, "dipole_moment_D": 0.56, "highest_filled_level_eV": -7.42, "orbital_gap_eV": 5.27, "zero_point_energy_kJ_per_mol": 55.3, "entropy_at_298_K_J_per_mol_K": 451, "strongest_harmonic_infrared_bands_[cm⁻¹,km/mol]": [[500, 327], [876, 1020], [898, 183], [913, 262], [942, 108]], "atoms_Å": "Pt 0.000 0.000 0.000; F 2.350 0.895 -2.160; P 1.729 1.090 -0.744; F 1.618 2.639 -0.757; F 3.031 0.951 0.091; F -2.497 -1.674 1.395; P -1.425 -0.554 1.547; F -0.813 -1.013 2.898; F -2.351 0.575 2.076"}}, {"species": "PF3", "name": "phosphorus trifluoride", "formula": "F3P", "smiles": "FP(F)F", "spin": "singlet"}], "run_times": ["search over shapes, conformers and spins, with the learned potential OrbMol-v2, 3 runs (4 to 13 atoms): 13 to 34 s each on 4 vCPUs (AMD EPYC).", "PBE0-D3(BJ) relaxations and vibrations, in the DFT code, 2 runs (9 to 13 atoms): 209 to 821 s each on 8 vCPUs (AMD EPYC).", "single points in four functionals, with PBE0's charges and bond orders, in the DFT code, 3 runs (9 to 13 atoms): 48 to 109 s each on 8 vCPUs (AMD EPYC).", "PBE0-D3(BJ) relaxation along soft imaginary modes, and vibrations, in the DFT code (9 atoms): 536 s on 8 vCPUs (AMD EPYC).", "PBE0-D3(BJ) relaxations and vibrations, in the DFT code (4 atoms): 23 s on 4 vCPUs (AMD EPYC).", "single points in four functionals, with PBE0's charges and bond orders, in the DFT code (4 atoms): 13 s on 4 vCPUs (AMD EPYC).", "PBE0 single points without and with spin–orbit coupling, in the DFT code (13 atoms): 14 s on 8 vCPUs (AMD EPYC).", "CCSD(T) in a triple-zeta basis, and MP2 in a quadruple-zeta one, in the DFT code (13 atoms): 36 s on one H200.", "PBE0 single points without and with spin–orbit coupling, in the DFT code, 2 runs (4 to 9 atoms): 4 to 34 s each on 4 vCPUs (AMD EPYC, Intel Xeon).", "CCSD(T) in a triple-zeta basis, and MP2 in a quadruple-zeta one, in the DFT code (9 atoms): 664 s on 16 vCPUs (Intel Xeon).", "CCSD(T) in a triple-zeta basis, and MP2 in a quadruple-zeta one, in the DFT code (4 atoms): 8 s on 4 vCPUs (AMD EPYC).", "PBE0-D3(BJ) single points of the two unrelaxed fragments, in the DFT code (9 atoms): 11 s on 8 vCPUs (AMD EPYC)."]}